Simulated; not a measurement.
{"formula": "NbOBr2", "space_group": "C2", "property": "phonon spectrum", "method": {"name": "harmonic phonons by finite displacements in r²SCAN+rVV10", "program": "The DFT code for the forces and phonopy 4.13 for the interpolation, with our own scripts for the force constants and sums", "known_error": "In our tests of r²SCAN on insulators without moments, the highest optical frequency at Γ, without any longitudinal shift, was typically 1.3% from the measured one (91 crystals) and the entropy at 298 K 1.2% (62), with nine in ten within about 6 and 4%, but one soft polar mode was 30% too low."}, "notes": ["The force constants are from frozen waves at 6 distinct wavevectors, on a superlattice that is at least 7 Å across.", "The LO–TO splitting is from Born charges and ε∞ found by perturbation theory with r²SCAN.", "The optical frequencies at Γ are without the shift of the longitudinal modes.", "The sums over the modes are given whether or not the crystal survives to each temperature, and leave out anharmonicity and thermal expansion.", "An instability between the calculated wavevectors could be missed, as could a weak one to a uniform strain.", "The Debye temperature is that of a Debye spectrum with the same mean frequency, and can lie far from the usual one, which rests on the sound waves.", "The dispersion's lines are in the reciprocal axes of the conventional cell, and run from Γ up to the wave that doubles the primitive cell. A point with * is interpolated, which is least sure for the lowest branches, and can make a real mode imaginary. At ζ = 0 the longitudinal modes have their shift for that direction. On a superlattice under 10 Å across, a low mode with * can be off by half or more, as one was in our test of HfVGe.", "Wavevectors q are in the reciprocal axes of the conventional cell."], "caution": "Some of these results are doubtful; see the notes after them.", "structure": {"cell": {"a": 13.946, "b": 3.874, "c": 7.015, "beta": 105.41}, "sites": [["Nb", "4c", 0.0004, 0, 0.2858], ["O", "4c", 0.001, 0.5308, 0.2789], ["Br", "4c", 0.1323, 0.0418, 0.0688], ["Br", "4c", 0.1557, 0.0362, 0.584]], "relaxed_in": "r²SCAN+rVV10", "starting_structure": "a calculated one from the Materials Project"}, "values": {"has_imaginary_modes": false, "highest_frequency_cm-1": 928, "optical_frequencies_at_gamma_cm-1": [75, 83, 91, 99, 100, 110, 133, 135, 158, 161, 179, 191, 193, 210, 227, 232, 236, 270, 293, 501, 509], "highest_longitudinal_frequency_at_gamma_cm-1": 837, "frequencies_at_zone_boundary_cm-1": {"q = (1, 0, 0)": [26, 28, 39, 75, 82, 85, 98, 99, 112, 131, 136, 158, 160, 180, 187, 190, 211, 232, 233, 236, 272, 314, 501, 509], "q = (1/2, 1/2, 0)": [44, 58, 65, 74, 90, 96, 111, 148, 152, 158, 170, 184, 189, 220, 249, 250, 262, 268, 271, 287, 344, 357, 868, 928], "q = (0, 0, 1/2)": [48, 55, 57, 62, 77, 89, 90, 106, 108, 120, 150, 154, 159, 197, 210, 214, 220, 228, 231, 254, 265, 272, 502, 508], "q = (1, 0, 1/2)": [51, 52, 54, 57, 76, 84, 89, 106, 110, 117, 153, 157, 164, 197, 209, 215, 216, 224, 228, 250, 262, 272, 502, 508], "q = (1/2, 1/2, 1/2)": [73, 76, 76, 78, 81, 89, 106, 130, 155, 158, 160, 183, 206, 238, 245, 254, 256, 266, 268, 274, 345, 353, 875, 903]}, "dispersion_cm-1": {"(ζ, 0, 0)": {"ζ = 0": [0, 0, 0, 75, 83, 91, 99, 100, 110, 133, 135, 158, 161, 179, 191, 193, 210, 232, 232, 237, 270, 314, 501, 509], "ζ = 1/4*": [9, 11, 14, 75, 83, 90, 99, 100, 110, 133, 135, 158, 161, 179, 190, 192, 210, 232, 232, 236, 271, 314, 501, 509], "ζ = 1/2*": [17, 20, 27, 75, 83, 88, 99, 99, 111, 132, 135, 158, 161, 179, 190, 191, 210, 232, 233, 236, 271, 314, 501, 509], "ζ = 3/4*": [24, 26, 36, 75, 82, 86, 98, 99, 112, 131, 136, 158, 160, 180, 188, 190, 211, 232, 233, 236, 272, 314, 501, 509], "ζ = 1": [26, 28, 39, 75, 82, 85, 98, 99, 112, 131, 136, 158, 160, 180, 187, 190, 211, 232, 233, 236, 272, 314, 501, 509]}, "(0, ζ, 0)": {"ζ = 0": [0, 0, 0, 75, 83, 91, 99, 100, 130, 133, 135, 158, 161, 179, 191, 194, 210, 227, 232, 237, 270, 293, 501, 837], "ζ = 1/4*": [35, 40, 76, 76, 84, 85, 109, 143, 146, 158, 168, 181, 187, 208, 225, 242, 244, 248, 251, 260, 273, 289, 714, 892], "ζ = 1/2*": [44, 54, 69, 73, 90, 95, 111, 148, 152, 157, 171, 184, 189, 220, 249, 250, 262, 268, 271, 287, 344, 357, 868, 928], "ζ = 3/4*": [37, 41, 74, 79, 86, 89, 107, 143, 147, 158, 167, 179, 183, 208, 225, 241, 244, 249, 252, 255, 271, 296, 714, 822], "ζ = 1": [26, 28, 39, 75, 82, 85, 98, 99, 112, 131, 136, 158, 160, 180, 187, 190, 211, 232, 233, 236, 272, 314, 501, 509]}, "(0, 0, ζ)": {"ζ = 0": [0, 0, 0, 75, 83, 91, 100, 100, 110, 133, 135, 159, 179, 191, 193, 206, 224, 230, 232, 237, 270, 294, 502, 509], "ζ = 1/8*": [12, 13, 29, 75, 80, 91, 97, 101, 110, 133, 137, 158, 175, 194, 196, 206, 223, 229, 232, 238, 270, 292, 502, 509], "ζ = 1/4*": [26, 27, 56, 73, 76, 89, 90, 103, 109, 131, 142, 156, 168, 196, 204, 208, 222, 228, 232, 241, 271, 285, 502, 509], "ζ = 3/8*": [39, 41, 64, 74, 78, 79, 89, 105, 108, 125, 148, 155, 162, 197, 209, 212, 221, 227, 231, 247, 270, 275, 502, 508], "ζ = 1/2": [48, 55, 57, 62, 77, 89, 90, 106, 108, 120, 150, 154, 159, 197, 210, 214, 220, 228, 231, 254, 265, 272, 502, 508]}}, "density_of_states": {"bin_width_cm-1": 50, "percent_of_modes": [4, 23, 11, 17, 19, 14, 3, 0, 0, 0, 1, 1, 1, 1, 1, 1, 1, 2, 1]}, "mean_frequency_cm-1": 216, "mean_frequency_by_element_cm-1": {"Nb": 216, "O": 388, "Br": 131}, "debye_temperature_of_the_mean_frequency_K": 415, "widest_gap_cm-1": 144, "branch_groups": [{"branches": 22, "range_cm-1": [0, 357], "kinetic_energy_percent": {"Br": 55, "Nb": 27, "O": 19}}, {"branches": 2, "range_cm-1": [501, 928], "kinetic_energy_percent": {"O": 93}}], "zero_point_energy_meV_per_atom": 40.3, "vibrational_free_energy_meV_per_atom": {"50 K": 40, "100 K": 36, "200 K": 17, "298 K": -11, "600 K": -139, "1000 K": -366}, "vibrational_entropy_J_per_K_mol_atoms": {"50 K": 3.9, "100 K": 11.2, "200 K": 23.3, "298 K": 31.8, "600 K": 48.1, "1000 K": 60.6}, "isochoric_heat_capacity_J_per_K_mol_atoms": {"50 K": 6.9, "100 K": 14.3, "200 K": 20.2, "298 K": 22.2, "600 K": 24.1, "1000 K": 24.6}, "isochoric_specific_heat_at_298_K_J_per_g_K": 0.331, "mean_on_site_force_constant_N_per_m": {"Nb": 332, "O": 201, "Br": 99}, "rms_displacement_along_one_axis_at_298_K_Å": {"Nb": 0.086, "O": 0.111, "Br": 0.111}, "rms_displacement_along_one_axis_at_0_K_Å": {"Nb": 0.036, "O": 0.064, "Br": 0.046}, "rms_displacement_by_axis_at_298_K_Å": {"Nb": {"a": 0.101, "b": 0.065, "c": 0.087}, "O": {"a": 0.134, "b": 0.068, "c": 0.118}, "Br": {"a": 0.104, "b": 0.127, "c": 0.098}}}, "ground_state": {"method": "r²SCAN+rVV10", "program": "dft", "energy_above_hull_meV_per_atom": 0, "magnetic_order": "none"}, "notes_on_the_results": {"notes": ["The zone's boundary is listed only where a wave doubles the cell. The softest mode there has 56% of its kinetic energy on Br and 38% on Nb, and moves the atoms mostly along b.", "The displacements are rough, since they rest on long waves that slide layers, chains or molecules past one another.", "The remaining notes are on the crystal's structure and ground state.", "At its size, the gap in r²SCAN+rVV10 is typically 20 to 40% too narrow, by our tests, and can be under half the real one."]}, "run_times": {"this_property": ["r²SCAN+rVV10 single point, 25 runs (8 atoms, 128 k-points): 16 to 19 s each on 4 vCPUs (AMD EPYC), summing to 7.3 min.", "r²SCAN+rVV10 single point, 86 runs (16 atoms, 64 k-points): 8 to 15 s each on 16 vCPUs (AMD EPYC), summing to 15 min.", "r²SCAN DFPT permittivity and Born charges with their ground state (8 atoms, 135 k-points, further k-points of its own for the field's response): 33 s on 16 vCPUs (AMD EPYC).", "phonopy, phonon spectrum and thermal properties from given force constants (8 atoms): 3 s on 4 vCPUs (AMD EPYC).", "phonopy, phonon density of states from given force constants (8 atoms): 3 s on 4 vCPUs (AMD EPYC).", "phonopy, phonon dispersion from given force constants (8 atoms): 2 s on 4 vCPUs (AMD EPYC).", "Together these used 4.7 vCPU-hours."]}}